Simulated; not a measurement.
{"formula": "Ni6Ga2N", "space_group": "P4/mmm", "property": "plasma frequency and Fermi velocity", "method": {"name": "r²SCAN", "program": "The DFT code and BoltzTraP2 26.3.1", "known_error": "In our tests on 28 metals, its plasma frequencies missed the measured ones by 13% in the median and were mostly too high, most of all in the magnets Fe and FeSn, at 1.7 and 2.6 times the measured."}, "notes": ["BoltzTraP2 interpolated the bands from 495 irreducible k-points. The sums over the Fermi surface are at 300 K, without spin–orbit coupling. The plasma frequency is Drude's, unscreened. All electrons are taken to have one mean free path λ, which isn't calculated. Correlations that make electrons heavier are left out.", "These are the figures of the magnetic order that is given, and can change much with that order."], "caution": "The crystal's structure or ground state is in some doubt; see the notes after the results.", "structure": {"cell": {"a": 3.67, "c": 7.223}, "sites": [["Ni", "2e", 0, 0.5, 0.5], ["Ni", "2f", 0, 0.5, 0], ["Ni", "2g", 0, 0, 0.259], ["Ga", "2h", 0.5, 0.5, 0.2712], ["N", "1a", 0, 0, 0]], "relaxed_in": "r²SCAN", "starting_structure": "a calculated one, made by putting other elements into a structure from the Materials Project or the Crystallography Open Database and relaxing it with the learned potential PET-OMat"}, "values": {"plasma_frequency_eV": 2.87, "rms_fermi_velocity_1e5_m_per_s": 2.15, "resistivity_times_mean_free_path_1e-16_ohm_m2": 14.7, "lowest_plasma_frequency_eV": 2.39, "highest_plasma_frequency_eV": 3.08, "resistivity_times_mean_free_path_along_best_axis_1e-16_ohm_m2": 12.7, "resistivity_times_mean_free_path_along_worst_axis_1e-16_ohm_m2": 21.2, "spin_polarisation_of_current_percent": 2}, "ground_state": {"method": "r²SCAN", "program": "dft", "energy_above_hull_meV_per_atom": 66, "magnetic_order": "ferromagnetic", "kind_of_order_is_decided_in_this_method": false}, "notes_on_the_results": {"notes": ["The plasma frequency is 3.08 eV in the ab plane and 2.39 along c, with a root mean square of 2.87.", "The resistivity times λ is 12.7 × 10⁻¹⁶ Ω m² in the ab plane and 21.2 along c, with a harmonic mean of 14.7.", "The mean plasma frequency is 2.05 eV for the majority spin and 2.01 eV for the minority spin, which add in squares. In these sums the two spins have 0.30 and 0.44 states per eV and atom, with root-mean-square velocities of 2.40 and 1.96 × 10⁵ m/s. With one relaxation time, the current's spin polarisation is 2%, in favour of the majority spin.", "The remaining notes are on the crystal's structure and ground state.", "The magnetic order is undecided, since the lowest states are too close to rank with confidence. DFT often gives a metal weak moments that the real one lacks, so this one's may not be real."]}, "run_times": {"this_property": ["r²SCAN single point with band energies, 5 runs (9 atoms, 968 k-points, spin-polarised): from 11 s (bands at 90 k-points) to 26 s (bands at 320 k-points) on 16 vCPUs (AMD EPYC), summing to 98 s.", "BoltzTraP2, band interpolation and Boltzmann transport, 3 runs (9 atoms, 12 bands): from 5 s (90 irreducible k-points) to 6 s (495 irreducible k-points) on 4 vCPUs (Intel Xeon), summing to 16 s.", "Together these used 27 vCPU-minutes."]}}